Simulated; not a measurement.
{"formula": "MgIr2O6", "space_group": "P321", "property": "magnetic moments under pressure", "method": {"name": "r²SCAN, from cells of slightly less and more volume with the shape and atoms relaxed, at 0 K", "program": "dft", "known_error": "In our tests of r²SCAN on three strongly magnetic metals, the net moment's fall with pressure was within 12% of the measured one in two of them, but three times too small in YFe₂, and in 29 crystals whose d ln m/d ln V was 1 or more, another meta-GGA found no magnetic order in half, and typically differed by a factor of two in the rest."}, "notes": ["The values leave out spin–orbit coupling.", "The remaining notes are on the crystal's structure and ground state.", "Without a U, r²SCAN can turn an insulating oxide or halide with moments into a metal.", "The magnetic orders were compared without spin–orbit coupling, which is strong on Ir, and can change which is lowest.", "r²SCAN can give a metal moments that are too large, or that the real one lacks, and can choose the wrong order."], "caution": "The crystal's structure or ground state is in some doubt; see the notes after the results.", "values": {"log_moment_slope_with_log_volume": 3.14, "hydrostatic_bulk_modulus_GPa": 226}, "structure": {"cell": {"a": 8.621, "c": 4.274}, "sites": [["Mg", "1a", 0, 0, 0], ["Mg", "2d", "1/3", "2/3", 0.4977], ["Ir", "3e", 0.3414, 0, 0], ["Ir", "3f", 0.675, 0, 0.5], ["O", "6g", 0.1075, 0.561, 0.2504], ["O", "6g", 0.1092, 0.2262, 0.2436], ["O", "6g", 0.2169, 0.4406, 0.745]], "relaxed_in": "r²SCAN", "starting_structure": "a calculated one from the Alexandria database"}, "ground_state": {"method": "r²SCAN", "program": "dft", "energy_above_hull_meV_per_atom": 90, "magnetic_order": "antiferromagnetic"}, "notes_on_the_results": {"notes": ["With 2% less and more volume (steps of 0.02 in ln V), and the shape and atoms relaxed, in the same magnetic order, the pressure changes by +4.70 and −4.35 GPa, which is a bulk modulus of 226 GPa. Each 1% of volume changes a by 0.25% and c by 0.50%.", "The integral of the spin density's size, which is 0.25 μB per atom, changes by −6.90% when squeezed and by +5.65% when stretched, so d ln m/d ln V is 3.14.", "The remaining notes are on the crystal's structure and ground state.", "The crystal lies 90 meV per atom above another structure of this formula, one built by analogy with a form of MgRu₂O₆, in space group P4_2/mnm.", "In its magnetic order, a distortion shifts atoms by up to 0.02 Å, which is averaged out in the structure that is given.", "By the formula's charges, its Ir has four 5d electrons, and in an octahedron spin–orbit coupling usually leaves such an ion with no moment (J = 0). So the real crystal may well have no moments on Ir, and no order of them. In our tests K₂OsBr₆ and Ba₂YIrO₆ kept their moments even with the coupling, though both are really non-magnetic (Warzanowski et al., doi:10.1103/PhysRevB.108.125120, 2023; and Hammerath et al., arXiv:1707.06027, 2017)."]}, "run_times": {"this_property": ["r²SCAN relaxation in a fixed cell, 7 runs (54 atoms, 180 k-points, spin-polarised): from 5.2 min (2 steps) to 10 min (5 steps) on 16 vCPUs (AMD EPYC), summing to 57 min."]}}